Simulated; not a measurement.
{"formula": "Mg4SnSi", "space_group": "P4/mmm", "property": "orbital make-up of the electronic states", "method": {"name": "r²SCAN, with Löwdin's projections of the states", "program": "our DFT code", "known_error": "In our tests on 61 crystals, our DFT code and VASP agreed within 0.05 eV on a centre and 1 point on a share nine times in ten, but another choice of orbitals often changes a share by 10 to 60% of itself, and typically moves a centre by 0.1 eV, or by 0.3 for an early metal's d and 0.7 for a metal's p."}, "notes": ["Our DFT code projects the states on free atoms' orbitals, made orthogonal by Löwdin's method, and our own script averages over energy, so counts and shares are approximate.", "A shell's centre is the mean energy of the middle 80% of its filled states, over all its element's atoms, and its marks are the means around their 10% and 90% points. Its count includes its share of the bonds, so a formally empty shell has one too.", "Energies are from the valence-band top, and states are counted down to −17 eV. A shell may have gaps between its marks, so its centre is a mean and needn't be a level. Weight in a distant band can pull a mark far out, and the centre too.", "The shares of the highest filled and the lowest empty state are means over any states that are degenerate with them. Those within 0.3 eV can differ, since a flatter band nearby can outweigh that state.", "These states are calculated without spin–orbit coupling, which would split Sn 5p, and could mix or swap the make-up of the band edges.", "The remaining notes are on the crystal's structure and ground state.", "The ground state's two gaps alone don't show whether spin–orbit coupling has inverted the bands."], "caution": "Some of these results are doubtful; see the notes after them.", "structure": {"cell": {"a": 4.624, "c": 6.581}, "sites": [["Mg", "4i", 0, 0.5, 0.2607], ["Sn", "1a", 0, 0, 0], ["Si", "1d", 0.5, 0.5, 0.5]], "relaxed_in": "r²SCAN", "starting_structure": "a calculated one from the Alexandria database"}, "values": {"filled_shells": {"Sn 5s": {"electrons_per_atom": 1.7, "centre_eV": -7.76, "lower_mark_eV": -8.7, "upper_mark_eV": -4.4}, "Sn 5p": {"electrons_per_atom": 4.7, "centre_eV": -2.3, "lower_mark_eV": -4.3, "upper_mark_eV": -0.7}, "Si 3p": {"electrons_per_atom": 4.6, "centre_eV": -2.47, "lower_mark_eV": -4.3, "upper_mark_eV": -1.0}}, "shares_within_0.3_eV_of_the_valence_band_top_percent": {"Sn 5p": 54, "Si 3p": 40, "the rest": 6}, "shares_within_0.3_eV_of_the_conduction_band_bottom_percent": {"Sn 5s": 1, "Si 3p": 1, "Sn 5p": 1, "the rest": 97}, "shares_of_the_highest_filled_state_percent": {"Sn 5p": 60, "Si 3p": 37, "the rest": 3}, "shares_of_the_lowest_empty_state_percent": {"Sn 5s": 2, "the rest": 98}}, "ground_state": {"method": "r²SCAN", "program": "our DFT code", "energy_above_hull_meV_per_atom": 20, "magnetic_order": "none"}, "notes_on_the_results": {"notes": ["The rest of the states lies in shells that aren't named, such as most elements' outer s, or in no orbital, as between the atoms. At the conduction-band bottom it is so large that the named shells are a poor description. Most metals' empty p shells aren't projected on, so their neighbours' counts and shares take in part of that weight.", "The remaining notes are on the crystal's structure and ground state.", "In r²SCAN, a gap as narrow as this crystal's is often half the real one, or less."]}, "run_times": {"this_property": ["Our DFT code, r²SCAN single point with density of states (6 atoms, 245 k-points, 1,296-point k-mesh for the density of states): 13 s on 4 vCPUs (AMD EPYC)."]}}